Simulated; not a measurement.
{"formula": "ScVO4", "space_group": "Cmcm", "property": "elastic stiffness", "method": {"name": "r²SCAN, from the stresses under strains of about 1% with the atoms relaxed, at 0 K", "program": "dft", "known_error": "In our tests of r²SCAN on semiconductors and insulators without moments, the bulk modulus was typically 6% from the measured one (167 crystals), and the shear modulus 4%, mostly too high (57)."}, "notes": ["The constants are the independent ones, in Voigt's notation, with x along a and y in the plane of a and b.", "The first three moduli are a polycrystal's, as Hill's means of Reuss's and Voigt's bounds, and they give the sound speeds and the Debye temperature. The hydrostatic bulk modulus is a single crystal's, in the limit of zero pressure. The minimum conductivity is Cahill's estimate of what vibrations alone would carry in the same solid fully disordered, at high temperature, and isn't the crystal's.", "An elastically stable crystal can still have unstable vibrations.", "The remaining notes are on the crystal's structure and ground state.", "In our tests on thirteen oxides of pentavalent V, the gap in r²SCAN was from 13% narrower than the measured one to 30% wider, and more often wider."], "values": {"bulk_modulus_GPa": 91.3, "shear_modulus_GPa": 50.3, "young_modulus_GPa": 128, "poisson_ratio": 0.27, "elastically_stable": true, "elastic_constants_GPa": {"C11": 228, "C12": 72.1, "C13": 74.3, "C22": 114, "C23": 42.2, "C33": 157, "C44": 58.0, "C55": 60.9, "C66": 37.3}, "density_g_per_cm3": 3.4, "hydrostatic_bulk_modulus_GPa": 85.3, "bulk_modulus_bounds_GPa": [85.3, 97.4], "shear_modulus_bounds_GPa": [48.7, 52.0], "universal_anisotropy_index": 0.48, "bulk_over_shear_modulus": 1.82, "young_moduli_along_x_y_z_GPa": [167, 88.5, 129], "linear_compressibilities_along_x_y_z_per_TPa": [0.93, 6.66, 4.13], "longitudinal_sound_speed_km_per_s": 6.83, "transverse_sound_speed_km_per_s": 3.85, "mean_sound_speed_km_per_s": 4.28, "debye_temperature_K": 542, "minimum_lattice_thermal_conductivity_W_per_m_K": 1.5}, "measured": ["Measured on ScVO4 (zircon, I41/amd): bulk modulus 178 GPa (300 K, high-pressure powder XRD).", "Measured on ScVO4 (I41/amd): density 3600 kg/m³, or 3.6 g/cm³.", "Measured on ScVO4 (I41/amd): density 3600 kg/m³."], "structure": {"cell": {"a": 5.682, "b": 8.43, "c": 6.518}, "sites": [["Sc", "4a", 0, 0, 0], ["V", "4c", 0, 0.3599, 0.25], ["O", "8f", 0, 0.2449, 0.0433], ["O", "8g", 0.24, 0.9752, 0.25]], "relaxed_in": "r²SCAN", "starting_structure": "a calculated one from the Open Quantum Materials Database"}, "ground_state": {"method": "r²SCAN", "program": "dft", "energy_above_hull_meV_per_atom": 13, "magnetic_order": "none"}, "notes_on_the_results": {"notes": ["The remaining notes are on the crystal's structure and ground state.", "The crystal lies 13 meV per atom above another structure of this formula, a measured one (COD 4501809) in space group I4_1/amd."]}, "run_times": {"this_property": ["r²SCAN relaxation in a fixed cell for the elastic constants, 7 runs (12 atoms, 128 k-points): from 5 s (1 step) to 16 s (5 steps) on 16 vCPUs (AMD EPYC), summing to 75 s."]}}